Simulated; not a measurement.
{"formula": "Ag2MnSnSe4", "space_group": "Pmn2_1", "property": "Bader charges", "method": {"name": "r²SCAN+rVV10, with Bader's analysis of the density", "program": "our DFT code", "known_error": "In our tests on over 100 crystals, our DFT code's and VASP's mean charges of an element differed by 0.01 e in the median, and by about 0.3 e at most, in perchlorates, where our DFT code's match a calculation with all the electrons."}, "notes": ["A Bader charge is not an oxidation state: in a salt it's usually smaller, and in an alloy it also counts how the atoms share the space.", "Our own script averages the atoms' charges, and gives any maximum of the density on a bond between two like atoms of a non-metal or metalloid to those atoms.", "The values leave out spin–orbit coupling.", "The remaining notes are on the crystal's structure and ground state.", "Another structure of this formula, one from our own calculations in space group I-4, lies 7 meV per atom below the crystal.", "Without a U, the gap in r²SCAN+rVV10 of a compound with moments on an open d shell can be several times too narrow.", "r²SCAN+rVV10 can choose the wrong magnetic order, or give one to a crystal that really has none."], "structure": {"cell": {"a": 8.223, "b": 7.402, "c": 6.976}, "sites": [["Ag", "4b", 0.2549, 0.1804, 0], ["Mn", "2a", 0, 0.6579, 0.026], ["Sn", "2a", 0, 0.3339, 0.5194], ["Se", "2a", 0, 0.3417, 0.1538], ["Se", "2a", 0, 0.6492, 0.663], ["Se", "4b", 0.2477, 0.8409, 0.1276]], "relaxed_in": "r²SCAN+rVV10", "starting_structure": "a calculated one from the Materials Project"}, "values": {"mean_charges_e": {"Ag": 0.33, "Mn": 1.13, "Sn": 1.29, "Se": -0.77}, "mean_basin_volumes_Å3": {"Ag": 23.6, "Mn": 15.5, "Sn": 21.3, "Se": 32.1}}, "ground_state": {"method": "r²SCAN+rVV10", "program": "our DFT code", "energy_above_hull_meV_per_atom": 22, "magnetic_order": "antiferromagnetic"}, "run_times": {"this_property": ["Our DFT code, r²SCAN+rVV10 single point with Bader charges (32 atoms, 54 k-points, spin-polarised): 2.8 min on 16 vCPUs (AMD EPYC)."]}}